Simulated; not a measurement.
{"material": "amorphous Hf₈₈Al₁₂ oxynitride with 50% N", "nominal_atomic_percent": {"Al": 4.7, "Hf": 34.48, "N": 30.41, "O": 30.41}, "how_its_cells_were_made": "The learned potential PET-MAD-S 1.6 cooled 6 melts of about 102 atoms (starting temperature 4300 to 4500 K) at 96 to 99 K/ps, with its pressure corrected to DFT's, to 45% of their starting temperature, and then to 300 K in a few ps. VASP, in r²SCAN+rVV10 without spin, then relaxed each glass's atoms and volume at 0 K. Springs kept the hot anions from pairing. So fast a quench leaves more disorder than a real glass has, and the composition may really crystallise or unmix.", "cell": "Number 5 of 6. One cell's values scatter about the glass's.", "atoms_in_the_cell": {"Al": 5, "Hf": 35, "N": 31, "O": 31}, "structure": {"method": "A learned potential's quench, last relaxed in r²SCAN+rVV10 by our DFT code.", "cubic_cell_side_angstrom": 10.904, "positions_angstrom": {"Al": [[1.43, 10.49, 0.79], [5.34, 9.96, 1.57], [6.84, 3.36, 5.23], [5.67, 4.79, 9.7], [3.76, 6.96, 8.49]], "Hf": [[1.03, 9.67, 7.56], [0.25, 1.95, 10.4], [2.39, 5.35, 3.22], [4.02, 2.13, 4.78], [9.0, 0.05, 8.54], [1.54, 7.91, 10.09], [5.8, 4.57, 1.99], [6.23, 1.79, 8.0], [4.65, 7.23, 1.01], [1.91, 7.1, 5.79], [4.16, 1.9, 0.26], [0.95, 4.77, 8.12], [7.03, 8.02, 10.3], [1.08, 3.41, 5.16], [9.6, 5.58, 5.53], [9.3, 3.22, 2.82], [8.57, 10.57, 0.72], [2.8, 9.43, 3.61], [2.56, 5.06, 0.12], [9.63, 7.55, 7.87], [4.1, 9.88, 9.05], [9.56, 1.33, 5.44], [7.8, 2.84, 10.85], [8.91, 3.6, 7.9], [0.25, 7.43, 2.35], [6.6, 7.13, 7.04], [1.49, 1.64, 7.53], [8.2, 6.51, 2.18], [6.64, 1.49, 2.79], [10.3, 4.91, 0.36], [5.05, 10.15, 5.69], [5.14, 7.25, 4.27], [4.21, 4.7, 6.55], [1.31, 1.93, 2.45], [8.51, 8.87, 5.06]], "N": [[8.23, 4.51, 1.32], [10.78, 2.23, 3.97], [0.31, 8.11, 6.39], [10.01, 5.52, 7.64], [7.95, 0.91, 10.11], [6.29, 6.38, 2.92], [0.85, 5.39, 5.02], [6.4, 8.6, 5.33], [7.99, 2.37, 4.22], [4.48, 8.7, 2.68], [10.75, 3.06, 6.79], [6.14, 6.12, 0.09], [9.69, 3.48, 9.83], [0.06, 0.58, 8.79], [5.99, 2.72, 1.11], [2.1, 1.52, 0.5], [2.58, 3.15, 3.5], [2.6, 8.44, 8.3], [3.36, 6.79, 10.37], [0.89, 5.77, 9.9], [2.78, 2.94, 6.28], [5.3, 9.08, 10.82], [2.64, 5.8, 7.42], [0.02, 3.14, 1.34], [8.49, 7.11, 6.13], [8.22, 1.59, 7.26], [1.11, 5.65, 1.68], [6.88, 3.51, 9.08], [5.45, 2.89, 6.41], [3.88, 5.38, 1.81], [1.86, 7.59, 3.64]], "O": [[7.79, 7.0, 8.69], [5.73, 0.71, 4.53], [4.78, 1.03, 9.55], [2.73, 0.1, 7.81], [0.92, 8.7, 1.01], [10.59, 0.18, 0.67], [9.78, 6.8, 0.88], [9.1, 10.63, 4.45], [8.05, 4.35, 6.12], [10.9, 8.67, 9.03], [8.85, 9.51, 7.09], [5.58, 3.41, 3.78], [9.4, 7.79, 3.47], [2.57, 9.82, 10.5], [5.81, 5.85, 5.78], [5.51, 10.75, 7.48], [5.21, 8.17, 8.21], [1.67, 10.73, 2.57], [7.75, 8.31, 1.2], [4.14, 3.9, 10.3], [3.32, 0.2, 4.84], [1.55, 3.03, 9.1], [9.22, 5.14, 3.58], [8.45, 1.65, 1.7], [4.58, 0.64, 1.83], [0.5, 0.36, 6.2], [6.95, 10.54, 2.05], [8.5, 9.38, 9.88], [3.64, 5.81, 4.84], [5.11, 5.63, 8.23], [3.61, 8.57, 5.41]]}}, "density": {"method": "The volume that VASP's r²SCAN+rVV10 gave after the learned potential's quench.", "known_error": "It was 4% from the measured density (root mean square) in 45 oxide glasses and dense films.", "g_per_cm3": 9.37}, "thermal_conductivity": {"method": "Calculated by the harmonic theory of Allen and Feldman, in r²SCAN+rVV10 without spin, by our plane-wave PAW DFT code. That relaxed the cell's atoms again at its volume, to 0.003 eV/Å, and found its force constants by perturbation theory, at 500 eV and Γ. They were interpolated to 4×4×4 wavevectors, with the long-ranged forces of the Born charges. A mode's diffusivity sums its couplings to the others by the heat flux, and we gave that sum's delta function a Gaussian's standard deviation of 1.2 meV, which is four spacings of the lower half of the modes. The modes have Bose–Einstein statistics, and the structure is frozen at every temperature. Anharmonicity, the long free paths of sound waves, any electrons' heat and a film's interfaces are left out.", "known_error": "It usually reads low, and it failed its check on films. For about 55 bulk oxide glasses at room temperature, it gave a median 0.8 of the measured value, and 0.65 to 1.1 for eight in ten. About a quarter of those were measured as diffusivities, which we multiplied by our own heat capacities. For 19 oxide and nitride films the median was 0.8 too, but that range was 0.5 to 1.6, and it predicted the changes between one laboratory's films no better than assuming none. In–Zn and In–Ga–Zn oxides read 0.45 to 0.75, and no oxide of Hf or Zr could be checked. Other temperatures are nearly unchecked, and the cold values can be much lower still, as Si₃N₄'s was at 100 K.", "at_300_k_w_per_m_k": 0.784, "along_x_y_and_z_at_300_k_w_per_m_k": [0.764, 0.81, 0.779], "by_temperature_w_per_m_k": {"100 K": 0.374, "150 K": 0.514, "200 K": 0.63, "250 K": 0.718, "300 K": 0.784, "400 K": 0.869, "500 K": 0.918, "600 K": 0.947}}, "dielectric_response": {"method": "Perturbation theory in r²SCAN+rVV10 by our DFT code, on a shifted 2×2×2 mesh, with the ions' part from the harmonic modes at Γ. One soft mode can dominate that part in a cell.", "known_error": "These weren't themselves checked against measurements. In 356 oxide cells both constants were a median 2% above those of a method in VASP, whose static constant erred by about 25% against measured oxides. That one was 1.6 to 1.8 times too high for five of nine films with much La or Zr, and only 0.4 to 0.6 of the four highest measured constants, those of Nb₂O₅, SrTa₂O₆, LaLuO₃ and a bismuth borate.", "electronic_dielectric_constant": 5.77, "static_dielectric_constant": 23.7, "mean_born_charges_e": {"Al": 3.04, "Hf": 4.81, "N": -3.28, "O": -2.64}}, "run_times": ["r²SCAN+rVV10 relaxation, perturbation theory with a field and Allen–Feldman sums in our DFT code (102 atoms): 1,164 s on 16 vCPUs (AMD EPYC)."]}